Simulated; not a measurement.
{"formula": "BaCo4InO7", "space_group": "P1", "property": "refractive index and optical absorption", "method": {"name": "r²SCAN+U by independent particles, moved to HSE06's gap, without excitons, local fields, phonons or spin–orbit coupling", "program": "dft", "known_error": "We have no test on magnets, and in our tests on 54 other crystals with direct gaps over 1.2 eV, it missed the refractive index measured below the gap by 3% on average."}, "notes": ["Spin–orbit coupling, which is left out, may change the gap and this spectrum.", "The onsets share the error of HSE06's gap. In our tests on 44 magnetic insulators of 3d metals, HSE06 missed the measured gap, mostly an edge of absorption, by 0.7 eV on average, and was usually too wide.", "Coordinates of k are in the reciprocal axes of the conventional cell.", "The remaining notes are on the crystal's structure and ground state.", "In our tests on oxides, the gap in r²SCAN with a U missed measured ones by 0.5 eV on average, and was about as often too wide as too narrow.", "r²SCAN+U can choose the wrong magnetic order, or give one to a crystal that really has none.", "With a U, an order of the d orbitals can distort a crystal far more than it really does."], "caution": "Some of these results are doubtful; see the notes after them.", "values": {"refractive_index_at_long_wavelengths": 2.12, "electronic_permittivity": 4.48, "refractive_index_at_589_nm": 2.17, "refractive_index_at_589_nm_by_polarisation": {"at 41° from a": 2.02, "at 49° from b": 2.21, "at 36° from c": 2.3}, "birefringence_at_long_wavelengths": 0.056, "birefringence_at_589_nm": 0.279, "abbe_number": null, "onset_of_direct_absorption_at_1_per_μm_eV": 1.93, "onset_above_band_gap_eV": 0.18, "onset_of_direct_absorption_at_10_per_μm_eV": 3.07, "direct_absorption_at_589_nm_per_μm": 5.5, "efficiency_of_an_ideal_solar_cell_0.5_μm_thick_by_direct_absorption_percent": 21.6}, "structure": {"cell": {"a": 6.215, "b": 6.236, "c": 10.156, "alpha": 90.29, "beta": 90.16, "gamma": 119.88}, "sites": [["Ba", "1a", 0, 0, 0], ["Ba", "1a", 0.3281, 0.6735, 0.5052], ["Co", "1a", 0.0117, 0.498, 0.8145], ["Co", "1a", 0.3216, 0.1593, 0.3152], ["Co", "1a", 0.4831, 0.9994, 0.8149], ["Co", "1a", 0.5051, 0.5236, 0.8196], ["Co", "1a", 0.6574, 0.3375, 0.5647], ["Co", "1a", 0.6698, 0.3347, 0.0654], ["Co", "1a", 0.8175, 0.6835, 0.3151], ["Co", "1a", 0.8534, 0.1817, 0.3157], ["In", "1a", 0.3238, 0.6789, 0.1246], ["In", "1a", 0.9985, 0.9971, 0.6232], ["O", "1a", 0.0056, 0.4437, 0.0039], ["O", "1a", 0.1391, 0.8365, 0.2319], ["O", "1a", 0.154, 0.8232, 0.7419], ["O", "1a", 0.1833, 0.3711, 0.2665], ["O", "1a", 0.1983, 0.3478, 0.7405], ["O", "1a", 0.3219, 0.1103, 0.5026], ["O", "1a", 0.4469, 0.0005, 0.0033], ["O", "1a", 0.541, 0.5504, 0.0022], ["O", "1a", 0.6609, 0.8676, 0.2483], ["O", "1a", 0.664, 0.3473, 0.7592], ["O", "1a", 0.6709, 0.3354, 0.2595], ["O", "1a", 0.6879, 0.8545, 0.7612], ["O", "1a", 0.7731, 0.6719, 0.5034], ["O", "1a", 0.8685, 0.2032, 0.5024]], "relaxed_in": "r²SCAN+U (U = 2.3 eV on Co)", "starting_structure": "a calculated one from the Materials Project"}, "ground_state": {"method": "r²SCAN+U", "program": "dft", "energy_above_hull_meV_per_atom": 17, "magnetic_order": "ferrimagnetic"}, "notes_on_the_results": {"notes": ["Every transition is moved up by 1.04 eV, which makes the least direct gap 1.89 eV, as in HSE06. The band gap in HSE06 is 1.76 eV, and without a phonon or the flip of a spin nothing is absorbed between the two.", "The transition across r²SCAN+U's least direct gap, at the zone-boundary point k = (0.5, 0, 0), is forbidden or nearly so: its Kane energy 2|p|²/m is under 0.01 eV. No transition at that point up to 3.0 eV higher has a mean Kane energy of 1 eV.", "Some polarisation reaches 1 per μm at 1.89 eV, and at 2.00 eV all of them do, a spread of 0.10 eV. The first polarisation lies at 32° from c and the last at 31° from c, 63° apart.", "Up to 9 eV, the mean ε₂, smoothed, has peaks of 1.0 at 2.1 eV and 1.9 at 3.6 eV.", "Light of 589 nm lies above the direct gap, so the index there is the real part of a complex one, which we haven't tested and which can change fast with the wavelength. The mean index doesn't rise from 656 nm to 486, where it is 2.36 and 2.29, so it has no Abbe number.", "Sunlight (AM1.5G) offers 20.9 mA/cm² above the band gap of 1.76 eV, of which a film 500 nm thick on a mirror, with no reflection at its front, absorbs 16.2 by direct transitions. With only the radiative loss of a perfect absorber with that gap, a film's efficiency would be 21.6%. That is as uncertain as the absorption near the edge.", "The shift exceeds the gap that it corrects, so the strength of the absorption near the edge is uncertain. Where that absorption is strong, the index is uncertain too, even at long wavelengths. In a magnet one shift for all transitions is crude, and those within an ion's own shell, which colour many such crystals, are missing.", "The remaining notes are on the crystal's structure and ground state.", "The crystal's relaxation moved far from the starting structure.", "The crystal's relaxation began in space group P6_3mc with 26 atoms in the primitive cell, and didn't keep that symmetry.", "Its opposed Co moments are equal, as in an antiferromagnet, and it counts as ferrimagnetic only because no symmetry relates their sites."]}, "run_times": {"this_property": ["HSE06 single point with band energies (26 atoms, 24 k-points, bands at 6 k-points, spin-polarised): 3.5 min on 16 vCPUs (AMD EPYC).", "r²SCAN+U single point with independent-particle optics, 2 runs (26 atoms, 120 k-points, spin-polarised): 4.6 min (1 k-point for the optics, 84 empty bands) and 77 min (125 empty bands) on 16 vCPUs (AMD EPYC).", "Together these used 23 vCPU-hours."]}}